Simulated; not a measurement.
{"formula": "NaTbSi2O6", "space_group": "P-1", "property": "electric field gradients and quadrupole couplings", "method": {"name": "r²SCAN", "program": "our DFT code", "known_error": "In our tests on 74 crystals, 83 quadrupole couplings of various elements lay typically 10% from the measured ones, and within 25% four times in five, though small ones can be far off."}, "notes": ["The gradients are for atoms at rest. Vzz is the tensor's principal value of largest size. A coupling is the size of eQVzz/h, for the isotope's tabulated quadrupole moment Q (Stone, IAEA, INDC(NDS)-0833, 2021). A site's number counts its element's sites in the structure's order.", "Any hyperfine field from the 4f moments of Tb is left out.", "The remaining notes are on the crystal's structure and ground state.", "Tb is calculated as trivalent, with its 4f electrons held in the core, so their moment and levels are left out. Its PAW file is pslibrary's, regenerated with an added f projector that was set by agreement with VASP.", "Tb's filled 4f level can really lie above the anions' bands, and narrow the gap greatly.", "The gap in r²SCAN is usually too narrow, unless a real 4f level lies inside it."], "caution": "Some of these results are doubtful; see the notes after them.", "values": {"sites": {"Na1": {"Vzz_1e21_V_per_m2": 2.25, "asymmetry": 0.65, "Vzz_axis": "at 88° to its shortest bond (to O)", "isotope": "23Na", "quadrupole_coupling_size_MHz": 5.67, "highest_NQR_line_MHz": 3.03}, "Na2": {"Vzz_1e21_V_per_m2": -1.28, "asymmetry": 0.92, "Vzz_axis": "at 83° to its shortest bond (to O)", "isotope": "23Na", "quadrupole_coupling_size_MHz": 3.22, "highest_NQR_line_MHz": 1.82}, "Tb1": {"Vzz_1e21_V_per_m2": null}, "Tb2": {"Vzz_1e21_V_per_m2": null}, "Si1": {"Vzz_1e21_V_per_m2": -2.82, "asymmetry": 0.81}, "Si2": {"Vzz_1e21_V_per_m2": -4.1, "asymmetry": 0.74}, "Si3": {"Vzz_1e21_V_per_m2": -3.66, "asymmetry": 0.66}, "O1": {"Vzz_1e21_V_per_m2": 4.41, "asymmetry": 0.47, "isotope": "17O", "quadrupole_coupling_size_MHz": 2.73, "highest_NQR_line_MHz": 0.787}, "O2": {"Vzz_1e21_V_per_m2": 4.63, "asymmetry": 0.38, "isotope": "17O", "quadrupole_coupling_size_MHz": 2.87, "highest_NQR_line_MHz": 0.837}, "O3": {"Vzz_1e21_V_per_m2": 7.92, "asymmetry": 0.34, "isotope": "17O", "quadrupole_coupling_size_MHz": 4.9, "highest_NQR_line_MHz": 1.44}, "O4": {"Vzz_1e21_V_per_m2": 8.32, "asymmetry": 0.24, "isotope": "17O", "quadrupole_coupling_size_MHz": 5.15, "highest_NQR_line_MHz": 1.53}, "O5": {"Vzz_1e21_V_per_m2": 8.78, "asymmetry": 0.18, "isotope": "17O", "quadrupole_coupling_size_MHz": 5.43, "highest_NQR_line_MHz": 1.62}, "O6": {"Vzz_1e21_V_per_m2": 4.56, "asymmetry": 0.32, "isotope": "17O", "quadrupole_coupling_size_MHz": 2.82, "highest_NQR_line_MHz": 0.831}, "O7": {"Vzz_1e21_V_per_m2": 4.65, "asymmetry": 0.31, "isotope": "17O", "quadrupole_coupling_size_MHz": 2.88, "highest_NQR_line_MHz": 0.848}, "O8": {"Vzz_1e21_V_per_m2": 4.42, "asymmetry": 0.2, "isotope": "17O", "quadrupole_coupling_size_MHz": 2.73, "highest_NQR_line_MHz": 0.814}, "O9": {"Vzz_1e21_V_per_m2": 4.07, "asymmetry": 0.02, "isotope": "17O", "quadrupole_coupling_size_MHz": 2.52, "highest_NQR_line_MHz": 0.756}}}, "structure": {"cell": {"a": 5.488, "b": 9.358, "c": 9.696, "alpha": 117.31, "beta": 97.05, "gamma": 100.05}, "sites": [["Na", "1a", 0, 0, 0], ["Na", "2i", 0.1677, 0.6036, 0.9372], ["Tb", "1g", 0, 0.5, 0.5], ["Tb", "2i", 0.3204, 0.7773, 0.3652], ["Si", "2i", 0.1062, 0.1177, 0.3657], ["Si", "2i", 0.227, 0.24, 0.8755], ["Si", "2i", 0.3946, 0.3614, 0.2507], ["O", "2i", 0.0188, 0.3233, 0.8347], ["O", "2i", 0.0329, 0.7565, 0.5158], ["O", "2i", 0.1053, 0.0365, 0.7883], ["O", "2i", 0.2456, 0.2887, 0.0643], ["O", "2i", 0.2609, 0.2115, 0.2829], ["O", "2i", 0.2988, 0.0504, 0.4465], ["O", "2i", 0.3063, 0.6134, 0.7272], ["O", "2i", 0.3037, 0.5258, 0.3601], ["O", "2i", 0.4978, 0.284, 0.8412]], "relaxed_in": "r²SCAN", "starting_structure": "a calculated one from the Materials Project"}, "ground_state": {"method": "r²SCAN", "program": "our DFT code", "energy_above_hull_meV_per_atom": 1, "magnetic_order_without_4f_moments": "none"}, "notes_on_the_results": {"notes": ["In 10²¹ V/m², Vzz comes out as +23.2 (asymmetry 0.10) at Tb1 and +9.22 (asymmetry 0.31) at Tb2. That isn't given as a value, since the 4f electrons are frozen as a round shell, which leaves out their own gradient.", "Where the asymmetry is near 1, Vzz's sign and axis say little."]}, "run_times": {"this_property": ["Our DFT code, r²SCAN single point with electric field gradients (30 atoms, 96 k-points): 21 s on 16 vCPUs (AMD EPYC)."]}}